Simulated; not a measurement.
{"formula": "Sr3Fe2RuO9", "space_group": "P4/mmm", "property": "relaxed structure and formation energy", "method": {"name": "r²SCAN+U (U = 2.5 eV on Fe)", "program": "dft", "known_error": "On oxides and halides with a U in our tests, it missed measured formation enthalpies by 0.03 eV per atom and volumes by 1% on average. Its competing phases and elements may have used any of our builds. Put on one zero, their energies agreed within 0.13 meV per atom in nine of ten, but about one magnetic run in fifty ended in another state."}, "notes": ["A learned potential took the relaxation's first steps, and DFT finished it. No distortion of lower symmetry was looked for, except any that an order of spins or orbitals brings, so the crystal may be unstable against one.", "The hull is built from a list of measured and predicted phases of these elements, in the same method. Most of those were relaxed by a learned potential and then loosely by DFT, which in a few left the potential's cell as it was.", "The energies of the metals with a U, and of O₂, F₂ and Cl₂, each have a shift that is fitted to measured formation enthalpies.", "The states at the Fermi level are averaged over about 0.1 eV.", "A label such as Sr1 counts that element's sites, in the structure's order.", "The formation energy is relative to fcc Sr (ferromagnetic in r²SCAN, unlike the real metal; the moments lower that metal by about 8 meV per Sr atom), Fe's fitted energy, hcp Ru and O₂'s fitted energy.", "The relaxed crystal is itself among the listed phases, one from the Materials Project.", "The calculation leaves out spin–orbit coupling, which is strong on Ru, and can change or remove the moments, and with them the order and any gap.", "r²SCAN+U can choose the wrong magnetic order, or give one to a crystal that really has none."], "caution": "Some of these results are doubtful; see the notes after them.", "values": {"formation_energy_eV_per_atom": -2.235, "energy_above_hull_meV_per_atom": 37, "band_gap_eV": 0.0, "states_at_fermi_level_per_eV_per_atom": 0.06, "unenhanced_sommerfeld_coefficient_mJ_per_K2_per_mol_of_atoms": 0.15, "density_g_per_cm3": 5.74, "volume_Å3_per_atom": 11.96, "magnetic_order": "antiferromagnetic", "kind_of_order_is_decided_in_this_method": true, "net_moment_μB_per_formula_unit": 0.0, "dimensions_of_bonding": 3, "is_polar": false, "nearest_neighbours_Å": {"Fe–O": 1.93, "Ru–O": 1.93, "Sr–O": 2.64}, "neighbours": {"Sr1 and Sr2": "12 O at 2.64 to 2.91 Å [SrO₁₂ cuboctahedron]", "Fe": "6 O (5 at 1.93 and 1 at 2.17 Å) [FeO₆ octahedron, uneven bonds, angles 87 to 93°]", "Ru": "6 O at 1.93 Å [RuO₆ octahedron]", "O1 and O4": "2 Fe at 1.93 Å (173 to 180° apart) and 4 Sr at 2.64 to 2.81 Å", "O2": "2 Ru at 1.93 Å (180° apart) and 4 Sr at 2.91 Å", "O3": "1 Ru at 1.93 Å, 1 Fe at 2.17 Å (Ru–O–Fe 180°) and 4 Sr at 2.74 Å"}, "shortest_distances_of_other_pairs_Å": {"Sr–Fe": 3.34, "Sr–Ru": 3.49, "Sr–Sr": 3.85, "Fe–Fe": 3.85, "Ru–Ru": 3.86}, "lowest_mixture_of_other_formulas": [{"formula": "Sr2FeRuO6", "space_group": "I4/m", "share_of_atoms": 0.667, "formation_energy_eV_per_atom": -2.29, "structure_is_from": "our own calculations"}, {"formula": "SrFeO3", "space_group": "Pm-3m", "share_of_atoms": 0.333, "formation_energy_eV_per_atom": -2.236, "structure_is_from": "the Materials Project"}], "energy_above_that_mixture_meV_per_atom": 37}, "structure": {"cell": {"a": 3.858, "c": 12.054}, "sites": [["Sr", "1a", 0, 0, 0], ["Sr", "2g", 0, 0, 0.3191], ["Fe", "2h", 0.5, 0.5, 0.1598], ["Ru", "1d", 0.5, 0.5, 0.5], ["O", "1c", 0.5, 0.5, 0], ["O", "2e", 0, 0.5, 0.5], ["O", "2h", 0.5, 0.5, 0.3403], ["O", "4i", 0, 0.5, 0.1692]], "relaxed_in": "r²SCAN+U (U = 2.5 eV on Fe)", "before_relaxation": {"source": "a calculated one from the Materials Project", "space_group": "P4/mmm", "cell": {"a": 3.91, "c": 12.099}, "sites": [["Sr", "1a", 0, 0, 0], ["Sr", "2g", 0, 0, 0.3168], ["Fe", "2h", 0.5, 0.5, 0.1625], ["Ru", "1d", 0.5, 0.5, 0.5], ["O", "1c", 0.5, 0.5, 0], ["O", "2e", 0, 0.5, 0.5], ["O", "2h", 0.5, 0.5, 0.3365], ["O", "4i", 0, 0.5, 0.1697]]}}, "notes_on_the_results": {"notes": ["Through its 12 O, Sr1 shares faces with 6 Sr and 8 Fe, and corners with 12 Sr. Through its 12 O, Sr2 shares faces with 6 Sr, 4 Fe and 4 Ru, and corners with 12 Sr. Through its 6 O, Fe shares faces with 8 Sr, and corners with 5 Fe (Fe–O–Fe 173 to 180°) and 1 Ru. Through its 6 O, Ru shares faces with 8 Sr, and corners with 2 Fe and 4 Ru (Ru–O–Ru 180°).", "Another structure of this formula, one from Alexandria in space group P-3m1, lies 17 meV per atom below the crystal. That structure has a formation energy of −2.252 eV per atom and 12.1 Å³ per atom, and is listed with 15 atoms in its primitive cell. On its own mesh of k-points, that structure's gap is zero in r²SCAN+U (a full calculation may find another magnetic order, and a gap that differs by about 1 eV).", "In its magnetic order, a distortion strains the crystal by up to 0.2% and shifts atoms by up to 0.02 Å, which is averaged out in the structure that is given.", "Occupations of the d shells' natural orbitals, out of 1 for each spin, with U = 2.5 eV on Fe: Fe, majority 1.00 × 3, 0.98, 0.86 and minority 0.31, 0.27, 0.15, 0.14, 0.13.", "The electrons with a U may settle in several states, and this is the lowest that a search found in this cell.", "The crystal comes out as a metal with its U, which suits insulators: a U favours moments, and an order of charges or orbitals that would open a gap can be missed."]}, "run_times": {"relaxation_and_ground_state": ["r²SCAN+U single point, 26 runs (spin-polarised): from 11 s (15 atoms, 50 k-points) to 2.5 min (30 atoms, 576 k-points) on 4 vCPUs, summing to 16 min.", "r²SCAN+U single point, 3 runs (spin-polarised): from 71 s (60 atoms, 64 k-points, light settings) to 4.2 min (60 atoms, 288 k-points) on 16 vCPUs (AMD EPYC), summing to 6.6 min.", "r²SCAN+U single point (30 atoms, 576 k-points, spin-polarised): 5 s on one H100 GPU.", "r²SCAN+U search for the lowest filling of the orbitals, 2 runs (spin-polarised, light settings): 26 s (30 atoms, 12 k-points) and 41 s (15 atoms, 16 k-points) on 4 vCPUs (Intel Xeon 6975P-C).", "r²SCAN+U relaxation (15 atoms, 196 k-points, spin-polarised, 7 steps): 37 s on 4 vCPUs (AMD EPYC 9R45).", "r²SCAN+U relaxation, 5 runs (spin-polarised): from 28 s (15 atoms, 196 k-points, 7 steps) to 2.5 min (60 atoms, 60 k-points, 7 steps) on 16 vCPUs, summing to 4.9 min.", "r²SCAN+U single point (15 atoms, 128 k-points, light settings): 15 s on 4 vCPUs (Intel Xeon 6975P-C).", "r²SCAN+U single point with band energies (30 atoms, 576 k-points, bands at 113 k-points, spin-polarised): 84 s on 16 vCPUs (Intel Xeon).", "Together these used 4.7 vCPU-hours and 5 s of an H100."]}}